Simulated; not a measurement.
{"formula": "LaY2Cu4Ge4", "space_group": "Immm", "property": "plasma frequency and Fermi velocity", "method": {"name": "r²SCAN", "program": "The DFT code and BoltzTraP2 26.3.1", "known_error": "In our tests on 28 metals, its plasma frequencies missed the measured ones by 13% in the median and were mostly too high, most of all in the magnets Fe and FeSn, at 1.7 and 2.6 times the measured."}, "notes": ["BoltzTraP2 interpolated the bands from 454 irreducible k-points. The sums over the Fermi surface are at 300 K, without spin–orbit coupling. The plasma frequency is Drude's, unscreened. All electrons are taken to have one mean free path λ, which isn't calculated. Correlations that make electrons heavier are left out."], "structure": {"cell": {"a": 4.208, "b": 6.791, "c": 14.054}, "sites": [["La", "2a", 0, 0, 0], ["Y", "4j", 0.5, 0, 0.3695], ["Cu", "8l", 0, 0.3121, 0.3302], ["Ge", "4h", 0, 0.1833, 0.5], ["Ge", "4i", 0, 0, 0.2201]], "relaxed_in": "r²SCAN", "starting_structure": "a calculated one from the Open Quantum Materials Database"}, "values": {"plasma_frequency_eV": 2.98, "rms_fermi_velocity_1e5_m_per_s": 5.42, "resistivity_times_mean_free_path_1e-16_ohm_m2": 31.7, "lowest_plasma_frequency_eV": 2.49, "highest_plasma_frequency_eV": 3.56, "resistivity_times_mean_free_path_along_best_axis_1e-16_ohm_m2": 24.3, "resistivity_times_mean_free_path_along_worst_axis_1e-16_ohm_m2": 42.2}, "ground_state": {"method": "r²SCAN", "program": "dft", "energy_above_hull_meV_per_atom": 26, "magnetic_order": "none"}, "notes_on_the_results": {"notes": ["The plasma frequency is 3.56 eV along a, 2.79 along b and 2.49 along c, with a root mean square of 2.98. On their own k-mesh, these sums have 0.21 states per eV and atom at the Fermi level.", "The resistivity times λ is 24.3 × 10⁻¹⁶ Ω m² along a, 33.6 along b and 42.2 along c, with a harmonic mean of 31.7."]}, "run_times": {"this_property": ["r²SCAN single point with band energies, 5 runs (11 atoms, 240 k-points): from 10 s (bands at 77 k-points) to 29 s (bands at 320 k-points) on 16 vCPUs (AMD EPYC), summing to 93 s.", "BoltzTraP2, band interpolation and Boltzmann transport, 3 runs (11 atoms, 4 bands): from 4 s (77 irreducible k-points) to 5 s (454 irreducible k-points) on 4 vCPUs (AMD EPYC), summing to 14 s.", "Together these used 26 vCPU-minutes."]}}